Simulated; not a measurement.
{"formula": "Bi7ScTi6O24", "space_group": "P1", "property": "spin–orbit splittings at the band edges", "method": {"name": "r²SCAN with spin–orbit coupling", "program": "dft", "known_error": "In our tests on 11 semiconductors with no atom heavier than tellurium, r²SCAN's split-off energies were typically 5% under the measured ones (in Carrier and Wei, arXiv:cond-mat/0403409), while its gaps are usually too narrow, and its spin splittings have had only one test against measurement (Sakano et al., arXiv:1205.3005)."}, "notes": ["The bands, and so the gap, were made self-consistent with spin–orbit coupling, with no atom moved.", "Coordinates of k are in the reciprocal axes of the conventional cell."], "values": {"r²SCAN_gap_without_the_coupling_eV": 2.55, "r²SCAN_gap_with_the_coupling_eV": 2.46, "valence_top_at": "near k = (0.29, −0.46, 0)", "conduction_bottom_at": "near k = (0, 0.04, −0.08)", "valence_spin_splitting_meV": 4, "conduction_spin_splitting_meV": 66, "conduction_spin_splitting_coefficient_α_eV_Å": 0.7}, "structure": {"cell": {"a": 5.334, "b": 5.403, "c": 16.968, "alpha": 80.85, "beta": 89.9, "gamma": 89.29}, "sites": [["Bi", "1a", 0, 0, 0], ["Bi", "1a", 0.0039, 0.1634, 0.7325], ["Bi", "1a", 0.0018, 0.8973, 0.2795], ["Bi", "1a", 0.0364, 0.3031, 0.4338], ["Bi", "1a", 0.5085, 0.8018, 0.4335], ["Bi", "1a", 0.5336, 0.6668, 0.734], ["Bi", "1a", 0.5436, 0.3976, 0.2788], ["Sc", "1a", 0.5339, 0.5139, -0.0001], ["Ti", "1a", 0.0268, 0.6843, 0.6059], ["Ti", "1a", 0.0326, 0.5289, 0.88], ["Ti", "1a", 0.0332, 0.4036, 0.1186], ["Ti", "1a", 0.5028, 0.0312, 0.881], ["Ti", "1a", 0.5068, 0.9033, 0.1177], ["Ti", "1a", 0.513, 0.1854, 0.6055], ["O", "1a", 0.0519, 0.7361, 0.5033], ["O", "1a", 0.1441, 0.4228, 0.9917], ["O", "1a", 0.1951, 0.0685, 0.1219], ["O", "1a", 0.1961, 0.2005, 0.8628], ["O", "1a", 0.2625, 0.9171, 0.6417], ["O", "1a", 0.2641, 0.0792, 0.361], ["O", "1a", 0.2765, 0.4159, 0.6436], ["O", "1a", 0.2777, 0.5795, 0.362], ["O", "1a", 0.3115, 0.7134, 0.8593], ["O", "1a", 0.3264, 0.5746, 0.1208], ["O", "1a", 0.4269, 0.895, 0.9923], ["O", "1a", 0.4851, 0.2374, 0.5029], ["O", "1a", 0.5912, 0.8426, 0.222], ["O", "1a", 0.5931, 0.0519, 0.7685], ["O", "1a", 0.6963, 0.2831, 0.9119], ["O", "1a", 0.7058, 0.1949, 0.0782], ["O", "1a", 0.7503, 0.892, 0.6322], ["O", "1a", 0.7642, 0.0773, 0.3612], ["O", "1a", 0.7765, 0.5779, 0.3605], ["O", "1a", 0.7882, 0.3917, 0.6301], ["O", "1a", 0.7912, 0.7577, 0.907], ["O", "1a", 0.7968, 0.6724, 0.0816], ["O", "1a", 0.941, 0.5456, 0.767], ["O", "1a", 0.9497, 0.34, 0.2235]], "relaxed_in": "r²SCAN", "starting_structure": "a guess, made by putting other elements into another crystal's structure, and relaxing or resizing it with learned potentials"}, "ground_state": {"method": "r²SCAN", "program": "dft", "energy_above_hull_meV_per_atom": 7, "magnetic_order": "none"}, "notes_on_the_results": {"notes": ["Without the coupling, neither edge is a threefold level that lies clear of the other bands, so no split-off energy is given.", "Spins at the valence edge: the band's two branches lie 4.4 meV apart. The edge is a valley away from the k-points at which time reversal makes them meet, so it has no linear coefficient. Of such points the band comes nearest to the edge at the zone-boundary point k = (0.5, 0.5, 0.5), 40 meV lower, near which its branches part by 2αk, with α of 0.05 eV Å roughly along [1 3 0] and next to nothing across it.", "Spins at the conduction edge: the band's two branches lie 66 meV apart. The edge lies 0.062 Å⁻¹ from Γ, where time reversal makes them meet, and 17 meV lower than the band there. Near Γ they part by 2αk, with a linear coefficient α of 0.70 eV Å roughly along [1 3 0], 0.63 along [3 −1 0], and next to nothing at right angles to both. The spins circle round the point at right angles to k, in Rashba's pattern. Their component along any one axis makes up at most 76% of their squared length, with each direction of k weighted by its splitting squared. But the spin–orbit field that splits the branches keeps less to one axis than the spins do, since they follow it more fully along some axes than along others. The field's share, which is the largest α² over the sum of α² along α's three principal axes, is 55%, and counts as the overall share. Rashba's pattern makes up 93% of the spins' squared length, with the same weights.", "The remaining notes are on the crystal's structure and ground state.", "Without spin–orbit coupling, a wide gap in r²SCAN of an oxide of Bi is typically within about 10% of the measured edge of absorption."]}, "run_times": {"this_property": ["r²SCAN+SOC single point with band energies (38 atoms, 24 k-points, with a search for the band edges over many further k-points): 4.3 min on 16 vCPUs (AMD EPYC)."]}}